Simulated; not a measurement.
{"formula": "Er2AlSi2", "space_group": "Immm", "property": "Bader charges", "method": {"name": "r²SCAN, with Bader's analysis of the density", "program": "our DFT code", "known_error": "In our tests on ten compounds of lanthanides with 4f in the core, our DFT code's charge on the lanthanide was 0.03 to 0.08 e higher than VASP's, and no other element's differed by more."}, "notes": ["A Bader charge is not an oxidation state: in a salt it's usually smaller, and in an alloy it also counts how the atoms share the space.", "Our own script averages the atoms' charges, and gives any maximum of the density on a bond between two like atoms of a non-metal or metalloid to those atoms.", "Electrons between the atoms, as in an electride, count as an atom's unless the density has a maximum there.", "The remaining notes are on the crystal's structure and ground state.", "Er is calculated as trivalent, with its 4f electrons held in the core, so their moment and levels are left out. Its PAW file is pslibrary's, regenerated with an added f projector that was set by agreement with VASP."], "structure": {"cell": {"a": 4.039, "b": 5.658, "c": 8.599}, "sites": [["Er", "4i", 0, 0, 0.2893], ["Al", "2b", 0, 0.5, 0.5], ["Si", "4g", 0, 0.2896, 0]], "relaxed_in": "r²SCAN", "starting_structure": "a measured one from the Crystallography Open Database"}, "values": {"mean_charges_e": {"Er": 1.43, "Al": 0.81, "Si": -1.83}, "mean_basin_volumes_Å3": {"Er": 16.6, "Al": 14.3, "Si": 25.4}}, "ground_state": {"method": "r²SCAN", "program": "our DFT code", "energy_above_hull_meV_per_atom": 0, "magnetic_order_without_4f_moments": "none"}, "run_times": {"this_property": ["Our DFT code, r²SCAN single point with Bader charges (5 atoms, 864 k-points): 12 s on 4 vCPUs (AMD EPYC)."]}}